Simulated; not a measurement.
{"formula": "HfTiMnRu", "space_group": "F-43m", "property": "magnetic ground state among collinear orders", "method": {"name": "r²SCAN", "program": "dft", "known_error": "On metals of V to Ni other than oxides and halides in our tests, it told rightly whether a magnet has a net moment or is an antiferromagnet in 82 of 96, made strong magnets' net moments 14% too large on average, and gave moments to 13 of 22 that have no magnetic order. Its competing phases and elements may have used any of our builds. Put on one zero, their energies agreed within 0.13 meV per atom in nine of ten, but about one magnetic run in fifty ended in another state."}, "notes": ["The moments are spins alone, and a site's is that within a sphere whose radius is about 0.4 of its atom's shortest bond.", "The values with spin–orbit coupling rest on a further run, with no atom moved and the spins started along c. All the others leave it out.", "Moments that are too large can reverse the polarisation's sign, as they do in iron.", "In our tests r²SCAN made most magnetic metals' net moments too large, a few by over half. A weak moment can be several times too large, and even a large one may not be real."], "caution": "Some of these results are doubtful; see the notes after them.", "structure": {"cell": {"a": 6.25}, "sites": [["Hf", "4a", 0, 0, 0], ["Ti", "4b", 0.5, 0.5, 0.5], ["Mn", "4c", 0.25, 0.25, 0.25], ["Ru", "4d", 0.75, 0.75, 0.75]], "relaxed_in": "r²SCAN", "starting_structure": "a calculated one from the Alexandria database"}, "values": {"magnetic_order": "ferrimagnetic", "kind_of_order_is_decided_in_this_method": true, "net_moment_μB_per_formula_unit": 0.7, "magnetisation_T": 0.13, "site_moments_μB": {"Hf": -0.18, "Ti": -0.61, "Mn": 1.67, "Ru": 0.18}, "spin_polarisation_at_fermi_level_percent": -75, "with_spin_orbit": {"sizes_of_spin_moments_μB": {"Hf": 0.18, "Ti": 0.61, "Mn": 1.65, "Ru": 0.18}, "net_spin_moment_μB_per_formula_unit": 0.69}, "without_it_on_the_same_k_points": {"sizes_of_spin_moments_μB": {"Hf": 0.18, "Ti": 0.61, "Mn": 1.65, "Ru": 0.18}, "net_spin_moment_μB_per_formula_unit": 0.68}, "list_of_orders": [{"order": "the ground state's order (spins opposed in all of the Mn–Ti pairs at 2.71 Å and none of the Mn–Mn pairs at 4.42 Å)", "energy_meV_per_magnetic_atom": 0}, {"order": "spins opposed in half of the Mn–Mn pairs at 4.42 Å (0.1 μB on Ti and 0.7 μB on Mn)", "energy_meV_per_magnetic_atom": 77}, {"order": "spins opposed in 2/3 of the Mn–Mn pairs at 4.42 Å (no moment on Ti and 0.5 μB on Mn)", "energy_meV_per_magnetic_atom": 79}]}, "ground_state": {"method": "r²SCAN", "program": "dft", "energy_above_hull_meV_per_atom": 110}, "notes_on_the_results": {"notes": ["By their coarse meshes of k-points, the list's energies can be several meV off.", "The polarisation is averaged over about 0.1 eV, and is negative since it favours the minority spin.", "This is the lowest state found from 13 collinear starts. The list's distances and energies, per Mn, are from rougher runs with fewer k-points, on the structure relaxed from parallel spins. Some spins of a parallel start turned over by themselves, so there is no relaxed parallel state to compare with. The list leaves out the state without moments, which lies at +90."]}}